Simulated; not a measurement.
{"formula": "K2AgVS4", "space_group": "Fddd", "property": "electronic permittivity and Born charges", "method": {"name": "HSE06 perturbation theory, with the ions held, on the structure from r²SCAN+rVV10", "program": "dft", "known_error": "In our tests of HSE06 on 19 crystals without moments, the electronic permittivity was typically 2% from the measured one, and at worst 35% too low."}, "notes": ["The indices and the reflectance, at normal incidence, hold well below the gap and above the vibrations, and the polarisability is by Clausius and Mossotti's relation. A single permittivity is a mean over directions, and the single index and the reflectance follow from the mean electronic permittivity. The principal indices are listed lowest first, and the birefringence is their spread.", "Tensors have x along a and y in the plane of a and b, and a Born tensor is that of the atom at its site's listed position, with a row for each direction of the field.", "The structure's stability wasn't tested in HSE06.", "The remaining notes are on the crystal's structure and ground state.", "r²SCAN+rVV10 puts Cu's and Ag's filled d levels too high, so such a compound's gap is typically 0.6 to 1.1 eV too narrow, and can close."], "values": {"electronic_permittivity": 4.37, "refractive_index": 2.09, "principal_refractive_indices": [1.961, 2.014, 2.28], "birefringence": 0.32, "reflectance_below_the_gap": 0.124, "electronic_polarisability_Å3_per_formula_unit": 25.6, "electronic_permittivity_tensor": [[5.2, 0, 0], [0, 4.06, 0], [0, 0, 3.84]], "born_charges_e": [{"site": "K", "mean": 1.24, "tensor": [[1.11, 0.05, 0], [0.11, 1.35, 0], [0, 0, 1.26]]}, {"site": "Ag", "mean": 0.31, "tensor": [[0.23, 0, 0], [0, 0.35, 0], [0, 0, 0.37]]}, {"site": "V", "mean": 2.51, "tensor": [[3.45, 0, 0], [0, 2.26, 0], [0, 0, 1.81]]}, {"site": "S", "mean": -1.32, "tensor": [[-1.47, 1.01, -0.85], [0.5, -1.33, 0.79], [-0.36, 0.69, -1.17]]}]}, "structure": {"origin_choice": 2, "cell": {"a": 5.765, "b": 12.811, "c": 21.943}, "sites": [["K", "16g", 0.125, 0.125, 0.443], ["Ag", "8a", 0.125, 0.125, 0.125], ["V", "8b", 0.125, 0.125, 0.625], ["S", "32h", 0.0787, 0.2733, 0.9332]], "relaxed_in": "r²SCAN+rVV10", "starting_structure": "a measured one from the Crystallography Open Database"}, "ground_state": {"method": "r²SCAN+rVV10", "program": "dft", "energy_above_hull_meV_per_atom": 0, "magnetic_order": "none"}, "run_times": {"this_property": ["HSE06 single point (16 atoms, 12 k-points): 16 s on 16 vCPUs (AMD EPYC).", "HSE06 DFPT permittivity and Born charges with their ground state (16 atoms, 12 k-points, further k-points of its own for the field's response): 2.1 min on 16 vCPUs (Intel Xeon).", "Together these used 38 vCPU-minutes."]}}